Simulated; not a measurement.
{"formula": "MnZnSb", "space_group": "P2_1/m", "property": "magnetic moments under pressure", "method": {"name": "r²SCAN, from cells of slightly less and more volume with the shape and atoms relaxed, at 0 K", "program": "dft", "known_error": "In our tests of r²SCAN on three strongly magnetic metals, the net moment's fall with pressure was within 12% of the measured one in two of them, but three times too small in YFe₂, and in 29 crystals whose d ln m/d ln V was 1 or more, another meta-GGA found no magnetic order in half, and typically differed by a factor of two in the rest."}, "notes": ["r²SCAN can give V, Cr or Mn moments that are too large, or that the real metal lacks, and may then make it far too soft. In one test, on ten metals in which a third or more of the atoms were of those elements and had at least 1 μB, three bulk moduli were 24 to 43% below the measured ones, and the rest within 18%.", "The values leave out spin–orbit coupling.", "The remaining notes are on the crystal's structure and ground state.", "r²SCAN can give a metal moments that are too large, or that the real one lacks, and can choose the wrong order.", "r²SCAN's large moments on Mn made several metals' volumes over 5% too large in our tests."], "caution": "The crystal's structure or ground state is in some doubt; see the notes after the results.", "structure": {"cell": {"a": 4.337, "b": 4.227, "c": 6.192, "beta": 91.81}, "sites": [["Mn", "2e", 0.2269, 0.25, 0.4994], ["Zn", "2e", 0.7369, 0.25, 0.2258], ["Sb", "2e", 0.7242, 0.25, 0.7881]], "relaxed_in": "r²SCAN", "starting_structure": "a calculated one from the Open Quantum Materials Database"}, "values": {"log_moment_slope_with_log_volume": 0.7, "hydrostatic_bulk_modulus_GPa": 55.0}, "ground_state": {"method": "r²SCAN", "program": "dft", "energy_above_hull_meV_per_atom": 38, "magnetic_order": "antiferromagnetic"}, "notes_on_the_results": {"notes": ["With 2% less and more volume (steps of 0.02 in ln V), and the shape and atoms relaxed, in the same magnetic order, the pressure changes by +1.15 and −1.05 GPa, which is a bulk modulus of 55.0 GPa. Each 1% of volume changes a by 0.47%, b by 0.41% and c by 0.13%, and the angles too.", "The integral of the spin density's size, which is 1.38 μB per atom, changes by −1.43% when squeezed and by +1.35% when stretched, so d ln m/d ln V is 0.70.", "The remaining notes are on the crystal's structure and ground state.", "The crystal's relaxation began in space group P4/nmm with 6 atoms in the primitive cell, and didn't keep that symmetry.", "Against the structure on which the magnetic orders were first compared, the lowest one's relaxation strains the crystal by up to 3.0% and shifts atoms by up to 0.11 Å."]}, "run_times": {"this_property": ["r²SCAN relaxation in a fixed cell, 7 runs (12 atoms, 400 k-points, spin-polarised): from 24 s (1 step) to 1.9 min (5 steps) on 16 vCPUs, summing to 7.1 min."]}}